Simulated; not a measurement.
{"formula": "Hg2BrF2", "space_group": "P-1", "property": "relaxed structure and formation energy", "method": {"name": "r²SCAN+rVV10", "program": "our DFT code"}, "notes": ["The values with spin–orbit coupling rest on a further run, with no atom moved. All the others leave it out. In our tests on six compounds, our DFT code and VASP differed by 0.01 eV per atom on average in the coupling's effect on the formation energy.", "The hull is built from a list of measured and predicted phases of these elements, in the same method. Most of those were relaxed by a learned potential and then loosely by DFT, which in a few left the potential's cell as it was.", "A label such as Hg1 counts that element's sites, in the structure's order.", "The formation energy is relative to solid Hg, solid Br₂ and F₂ molecules.", "Our list of phases has no other structure of this formula, so none was compared.", "The gap of a halide in r²SCAN+rVV10 is typically 25 to 35% too narrow, by our tests."], "caution": "Some of these results are doubtful; see the notes after them.", "values": {"formation_energy_eV_per_atom": -1.192, "energy_above_hull_meV_per_atom": 20, "cohesive_energy_eV_per_atom": 2.14, "band_gap_eV": 2.12, "gap_is_direct": false, "least_direct_gap_eV": 2.21, "density_g_per_cm3": 8.52, "volume_Å3_per_atom": 20.23, "magnetic_order": "none", "formation_energy_with_spin_orbit_eV_per_atom": -1.176, "band_gap_with_spin_orbit_eV": 2.07, "least_direct_gap_with_spin_orbit_eV": 2.19, "dimensions_of_bonding": 3, "is_polar": false, "nearest_neighbours_Å": {"Hg–F": 2.21, "Hg–Br": 2.54}, "neighbours": {"Hg1": "2 F at 2.21 and 2.41 Å, 1 Hg at 2.56 Å and 1 Br at 3.22 Å [HgF₂Br, with angles of 72, 74 and 109°; 1 more F at 2.85 Å]", "Hg2": "5 F at 2.22 to 2.59 Å and 2 Br at 2.54 and 3.00 Å", "Br": "3 Hg (1 at 2.54, 1 at 3.00 and 1 at 3.22 Å)", "F1": "4 Hg at 2.22 to 2.59 Å", "F2": "3 Hg (1 at 2.21, 1 at 2.37 and 1 at 2.48 Å)"}, "lowest_mixture_of_other_formulas": [{"formula": "HgF", "space_group": "I4/mmm", "share_of_atoms": 0.4, "formation_energy_eV_per_atom": -1.377, "structure_is_from": "the Materials Project"}, {"formula": "HgBr2", "space_group": "Cmc2_1", "share_of_atoms": 0.3, "formation_energy_eV_per_atom": -0.542, "structure_is_from": "the Materials Project"}, {"formula": "HgF2", "space_group": "Pnma", "share_of_atoms": 0.3, "formation_energy_eV_per_atom": -1.662, "structure_is_from": "the Materials Project"}], "energy_above_that_mixture_meV_per_atom": 20}, "structure": {"cell": {"a": 3.997, "b": 6.711, "c": 8.417, "alpha": 108.21, "beta": 96.29, "gamma": 105.24}, "sites": [["Hg", "2i", 0.0979, 0.4851, 0.3583], ["Hg", "2i", 0.3215, 0.1894, 0.9237], ["Br", "2i", 0.2201, 0.9589, 0.3172], ["F", "2i", 0.1928, 0.8017, 0.9144], ["F", "2i", 0.4622, 0.5014, 0.1793]], "relaxed_in": "r²SCAN+rVV10", "before_relaxation": {"source": "a calculated one from the Alexandria database", "space_group": "P-1", "cell": {"a": 4.115, "b": 7.389, "c": 8.474, "alpha": 108.11, "beta": 96.92, "gamma": 103.74}, "sites": [["Hg", "2i", 0.0753, 0.48, 0.3508], ["Hg", "2i", 0.3553, 0.1938, 0.9251], ["Br", "2i", 0.1751, 0.894, 0.3058], ["F", "2i", 0.2044, 0.8209, 0.9008], ["F", "2i", 0.4466, 0.4828, 0.1736]]}}, "notes_on_the_results": {"notes": ["DFT reaches this structure both by itself and after a learned potential has taken the relaxation's first steps. No distortion of lower symmetry was looked for, except any that an order of spins or orbitals brings, so the crystal may be unstable against one.", "The crystal's relaxation moved far from the starting structure.", "Through its 1 Br and 2 F, Hg1 shares edges with 2 Hg, and corners with 3 Hg (Hg–F/Br–Hg 92 to 124°). Through its 2 Br and 5 F, Hg2 shares edges with 7 Hg, and corners with 3 Hg.", "The crystal's strongest bonds, judged by their lengths, formed chains before its relaxation, and now form a three-dimensional network. A bond that joins them, Hg–F, has shortened from 2.75 to 2.48 Å.", "The HgF₂ in the mixture lies 8 meV per atom below a measured form, which is in space group Fm-3m (COD 1010580).", "No moments survive from a start with parallel spins.", "The band gap is indirect, from a point near k = (−0.28, 0.59, 0.04) to a point near k = (−0.06, 0.02, 0.36). The least direct gap lies at a point near k = (0.02, 0, −0.42). Here k is in the reciprocal axes of the conventional cell."], "on_the_method": {"known_error": "On compounds with a large volume per atom in our tests, it missed measured formation enthalpies by 0.06 eV per atom and volumes by 1.7% on average. Its competing phases and elements may have used any of our builds. Put on one zero, their energies agreed within 0.13 meV per atom in nine of ten, but about one magnetic run in fifty ended in another state."}}, "run_times": {"relaxation_and_ground_state": ["The learned potential PET-MAD, first guess at the structure, which DFT may not use (10 atoms): 9 s on 4 vCPUs (AMD EPYC).", "Our DFT code, r²SCAN+rVV10 single point, 2 runs (10 atoms, spin-polarised): 9 s (60 k-points) and 11 s (48 k-points) on 16 vCPUs (Intel Xeon).", "Our DFT code, r²SCAN+rVV10 single point (10 atoms, 36 k-points): 8 s on 4 vCPUs (Intel Xeon).", "Our DFT code, r²SCAN+rVV10 relaxation, 4 runs (10 atoms): from 6 s (36 k-points, 9 steps) to 18 s (240 k-points, 2 steps) on 16 vCPUs, summing to 48 s.", "Our DFT code, r²SCAN+rVV10 single point with band energies, 3 runs (10 atoms, 60 k-points): from 6 s (bands at 45 k-points) to 15 s (bands at 90 k-points) on 16 vCPUs (Intel Xeon), summing to 29 s.", "Our DFT code, r²SCAN+rVV10 single point with band energies (10 atoms, 60 k-points, bands at 15 k-points): 17 s on 4 vCPUs (Intel Xeon).", "Our DFT code, r²SCAN+rVV10+SOC single point with band energies (10 atoms, 36 k-points, bands at 16 k-points): 15 s on 16 vCPUs (Intel Xeon).", "Together these used 32 vCPU-minutes."]}}